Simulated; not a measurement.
{"property": "adsorption energy", "adsorbate": "CF2", "adsorbate_name": "difluorocarbene", "adsorbate_formula": "CF2", "surface": "TiN(111), with a full layer of NH in the places of the next N", "series": ["Adsorption of CFx on TiN(111), with a full layer of NH in the places of the next N, changing the number of F", "Adsorption of CF2 on NHx-ended nitrides, changing the nitride", "Adsorption of CF2 on TiN(111), changing how the surface is ended"], "definition": "The energy of the slab with one adsorbate, less those of the relaxed clean slab and the free adsorbate, so that a negative one means binding. It has no zero-point, thermal or spin–orbit term.", "method": "Plane-wave PAW DFT, with a dipole correction and Gaussian smearing of 0.2 eV, extrapolated to none. r²SCAN+rVV10 relaxed the slabs at a cutoff of 570 eV with a shifted 2×2 mesh, and their energies are single points with a shifted 3×3 mesh. rev-vdW-DF2 and vdW-DF2 each relaxed the lowest structure and its references again, with no search of its own (so a looser form may be lower in it) and with the slab scaled to its own lattice, at 510 eV (570 for vdW-DF2). The free adsorbate is in a box, at Γ with 0.01 eV of smearing. The DFT code's cutoffs are the middle of a smooth edge, and its single points have its search for lower electronic states. The slab's runs have no spin.", "slab": "The slab was cut from the bulk crystal, with 7 atomic layers, of which 4 are Ti. The lowest 3 are held at the bulk's places. A held layer of O covers its back. Its cell has 48 Ti, 48 N, 12 H and 12 O, and one adsorbate on one side, which is 1.08 per nm².", "search": "The learned potential PET-MAD with D3 and another learned potential proposed poses from 208 starts and 24 further moves. DFT took a few steps in 8 trials, and went on to relax 5. The search was for the whole molecule, and didn't look for its reactions, whose products may lie much lower. Starts were put in contact, so a barrier may lie between the gas and a structure here.", "known_errors": "This sort of face wasn't checked against measurements. On others r²SCAN+rVV10 mostly bound small adsorbates too strongly, with mean errors of 23% for atoms, radicals and CO on bare metals, 31% for other molecules there and 41% on bare conducting compounds. Against the RPA on its own structures, on Cu, Ru, Mo and TiN, r²SCAN+rVV10 bound molecules more strongly by 0.42 eV on average (44%, in 38 cases), and atoms and radicals by 0.45 eV (12%, in 17). rev-vdW-DF2 did so by 21% and 13%. In 70 random cases, two searches that were at least as thorough as this one differed by over 0.05 eV in five (by up to 1.2 eV, or about 50%), and in a sixth only one of them found a minimum with the molecule whole. So a lower structure is missed in a few per cent or more. In 25 cases, 1.3 to 2 times the area moved the energy by 0.02 eV on average (1%), and 0.19 at most. On ten metallic faces two more held layers moved CO's and O's energies by 0.06 eV on average (2%), and by 0.13 at most.", "notes": ["The full, ordered layer is an idealised ending."], "adsorption_energy_eV": {"r²SCAN+rVV10": -1.43, "rev-vdW-DF2": -1.33, "vdW-DF2": -0.88}, "agreement": "The 3 functionals agree on the sign. They span 0.55 eV, or 38% of r²SCAN+rVV10's value.", "lower_product_from_another_start": {"about": "So in r²SCAN+rVV10 the whole adsorbate is at best metastable. The barrier to this wasn't calculated and may be high, and other products may lie lower.", "binding": "It has become CHF2 (with H from the slab, bonded to the surface's N). Within the slab 1 N–H bond opened.", "energy_from_the_same_zero_eV": {"r²SCAN+rVV10": -3.36, "rev-vdW-DF2": -3.17, "vdW-DF2": -2.85}}, "in_r²SCAN+rVV10": {"geometry": {"about": "A bond here is a distance within 0.4 Å of the sum of two covalent radii, or 0.3 Å with H.", "binding": "Its C is bonded to 1 N and 1 Ti of the surface.", "bonds_to_the_surface": {"adsorbate C (which had bonds to 2 F) to surface Ti (which had 6 N among its neighbours)": {"ang": [2.11], "bond_index_ICOBI": [0.66]}, "adsorbate C (which had bonds to 2 F) to surface N (which had bonds to 1 H and 3 Ti)": {"ang": [1.38], "bond_index_ICOBI": [1.11]}}, "height_of_its_lowest_C_over_the_outermost_N_ang": 1.13, "its_most_changed_bonds_free_and_adsorbed_ang": {"C–F": [[1.305, 1.4], [1.305, 1.399]]}, "angles_free_and_adsorbed_deg": {"at its bonded C": [[104.5], [101.1]]}, "largest_move_in_the_slab_but_for_H_ang": {"N": 0.35}, "shortest_distance_to_its_periodic_images_ang": 8.54}, "parts_of_the_energy_eV": {"straining_the_slab": 1.35, "straining_the_adsorbate": 0.32, "joining_the_two_in_those_shapes": -3.1}, "rVV10's_term_within_the_whole_eV": -0.23, "bader_charges_e": {"net_on_the_adsorbate's_atoms": -0.1, "at_its_closest_bonds_before_and_after": {"surface Ti (which had 6 N among its neighbours)": [2.0, 1.95], "adsorbate C (which had bonds to 2 F)": [1.37, 1.27], "surface N (which had bonds to 1 H and 3 Ti)": [-1.45, -1.46]}}, "dipole_of_the_free_adsorbate_debye": 0.68, "work_function_clean_and_covered_eV": [2.49, 3.33], "d_band_centre_of_the_clean_site_from_the_fermi_level_eV": {"Ti": 1.08}, "vibrations": {"about": "Harmonic and unscaled. The slab is fixed but for atoms bonded to the adsorbate (unless 6.5 or more times as heavy as their partner), so some modes are partly the slab's. The zero-point change is with all of it fixed. The adsorbed list has only modes with over 12% of their kinetic energy on the adsorbate. Modes against the surface are rough, and those under 100 cm⁻¹ aren't listed.", "free_per_cm": [1214, 1086, 669], "adsorbed_per_cm": [1190, 1025, 907, 862, 736, 581, 560, 353, 279, 182, 180, 156, 128], "change_of_zero_point_energy_on_adsorption_eV": 0.11}, "structure": {"about": "In Å, from the slab's nearest atom, with z along the outward normal.", "cell_ang": [[10.347, 0.0, 0.0], [-5.174, 8.961, 0.0], [0.0, 0.0, 27.0]], "adsorbate": ["C 0.54 -0.93 0.87", "F -0.41 -1.45 1.76", "F 1.46 -0.37 1.76"], "nearest_atoms_of_the_slab": ["N 0.00 0.00 0.00", "H -0.47 0.78 0.47", "Ti 0.96 -1.67 -1.06", "H 2.90 -1.63 0.73", "H -0.05 -3.33 0.73", "H 2.64 1.25 0.71", "H -2.42 -1.68 0.72", "N 2.79 -1.68 -0.28", "N 0.06 -3.26 -0.28", "N -2.50 -1.68 -0.30", "N 2.70 1.32 -0.30", "Ti 1.02 1.37 -1.41", "Ti -1.70 -0.20 -1.41", "H 0.18 2.87 0.73", "H -2.59 1.28 0.73", "N 1.81 -0.20 -2.54", "N -0.73 -1.67 -2.55", "Ti -1.64 -3.17 -1.38", "Ti 3.57 -0.16 -1.38"]}}, "as_the_other_functionals_relaxed_it": {"rev-vdW-DF2": {"lattice_longer_by_percent": 0.1, "bond_from_its_C_to_Ti_ang": 2.13}, "vdW-DF2": {"lattice_longer_by_percent": 2.5, "bond_from_its_C_to_Ti_ang": 2.15}}, "orbital_levels_from_the_vacuum_eV": {"about": "An empty level within 1.2 eV of the vacuum is left out.", "r²SCAN+rVV10": {"free_adsorbate": {"highest_filled": -7.59, "lowest_empty": -3.33}}}, "runs_below": "They are those on the slab with its adsorbate, and any that ran out of memory. The references' had like inputs, and are left out with their warnings. The first steps were stopped after six on purpose, which the DFT code can call a failure.", "run_times": ["relaxations with a learned potential, and not DFT (123 atoms): 22 s on one shared H100.", "search for poses with the learned potential PET-MAD-S 1.6.0 and D3 (123 atoms): 1,016 s on 16 vCPUs (AMD EPYC).", "r²SCAN+rVV10 first steps from several poses in the DFT code, 3 runs (123 atoms): 467 to 1,006 s each on 8 vCPUs (AMD EPYC).", "r²SCAN+rVV10 relaxation, 2 runs (123 atoms): 232 to 244 s each on 8 vCPUs (AMD EPYC).", "r²SCAN+rVV10 forces at displaced structures, for vibrations, in the DFT code (123 atoms): 2,134 s on 8 vCPUs (AMD EPYC).", "run in the DFT code that needed more memory: 655 s on 8 vCPUs (AMD EPYC).", "r²SCAN+rVV10 single point (123 atoms): 424 s on 16 vCPUs (AMD EPYC).", "r²SCAN+rVV10 single point (123 atoms): 415 s on 8 vCPUs (AMD EPYC).", "rev-vdW-DF2 relaxation, 2 runs (123 atoms): 149 to 169 s each on 8 vCPUs (AMD EPYC, Intel Xeon).", "rev-vdW-DF2 single point, 2 runs (123 atoms): 127 to 200 s each on 8 vCPUs (AMD EPYC, Intel Xeon).", "vdW-DF2 relaxation, 2 runs (123 atoms): 170 to 314 s each on 8 vCPUs (AMD EPYC, Intel Xeon).", "vdW-DF2 single point, 2 runs (123 atoms): 156 to 191 s each on 8 vCPUs (AMD EPYC)."]}